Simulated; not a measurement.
{"formula": "Rb3NaRu2O8", "space_group": "P-3m1", "property": "Mössbauer parameters", "of": {"nucleus": "99Ru"}, "method": {"name": "r²SCAN", "program": "dft", "known_error": "In our tests its isomer shifts missed 11 measured ones by 0.06 mm/s on average, of a range of 1.9."}, "notes": ["The parameters are for atoms at rest. Velocities are for the γ ray of 89.4 keV. The coupling is eQVzz, for the excited level's tabulated quadrupole moment Q of +231 mb (Stone, IAEA, INDC(NDS)-0833, 2021).", "The hyperfine field rests on the calculated magnetic order, leaves out its orbital and dipolar parts, which can be as large, and isn't given as a value. In our tests on two oxides, with parallel spins, it was 0.9 and 2.9 times the measured one.", "The isomer shift is against Ru metal, from the density at the nucleus by a straight line that is fitted to the measured shifts of 11 sites. Four of those are complex ions, which we calculated in salts of our own choice. We haven't compared this nucleus's calculated couplings with measured ones.", "The gradients are those of the magnetic state, whose order, uneven filling of the orbitals or slight distortion can give a site a gradient or an asymmetry that the structure's symmetry forbids.", "The gradient at Ru depends on how its open d shell is filled, which spin–orbit coupling, left out here, can change. In our tests on four salts of Fe with nearly degenerate d orbitals, the splittings were mostly 1.6 to 3 times too large.", "The remaining notes are on the crystal's structure and ground state.", "r²SCAN can choose the wrong magnetic order, or give one to a crystal that really has none."], "caution": "The crystal's structure or ground state is in some doubt; see the notes after the results.", "values": {"sites": {"Ru": {"isomer_shift_mm_per_s": 0.45, "quadrupole_coupling_mm_per_s": 0.09, "Vzz_1e21_V_per_m2": 1.22, "asymmetry": 0.01, "Vzz_axis": "along c (towards a neighbouring O)", "contact_hyperfine_field_T": null}}}, "structure": {"cell": {"a": 6.053, "c": 7.913}, "sites": [["Rb", "1a", 0, 0, 0], ["Rb", "2d", "1/3", "2/3", 0.3469], ["Na", "1b", 0, 0, 0.5], ["Ru", "2d", "1/3", "2/3", 0.7821], ["O", "2d", "1/3", "2/3", 1.0025], ["O", "6i", 0.1771, 0.8229, 0.6935]], "relaxed_in": "r²SCAN", "starting_structure": "a calculated one from the Materials Project"}, "ground_state": {"method": "r²SCAN", "program": "dft", "energy_above_hull_meV_per_atom": 1, "magnetic_order": "antiferromagnetic"}, "notes_on_the_results": {"notes": ["At Ru the calculation gives a contact hyperfine field of size 31.2 T.", "By Löwdin's projections, Ru's d orbitals hold 6.00 electrons, and dxy + dx²−y² − (dxz + dyz)/2 − dz² is +0.16, with z along the axis of Vzz. These counts move charge from anions to cations, so they compare only between sites with like neighbours, and to about 0.03 electron. A positive imbalance makes Vzz more positive, but uneven p orbitals, which aren't counted, often outweigh it.", "The remaining notes are on the crystal's structure and ground state.", "Without a U, the gap in r²SCAN of a compound with moments on an open d shell can be several times too narrow.", "The ground state leaves out spin–orbit coupling, which is strong on Ru, and can change or remove the moments, and with them the order and any gap."]}, "run_times": {"this_property": ["r²SCAN single point with electric field gradients (28 atoms, 72 k-points, spin-polarised): 38 s on 16 vCPUs (AMD EPYC).", "r²SCAN single point (28 atoms, 72 k-points, spin-polarised): 53 s on 16 vCPUs (AMD EPYC).", "Together these used 24 vCPU-minutes."]}}